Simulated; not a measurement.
{"formula": "TlSr2YCu2O7", "space_group": "P4/mmm", "property": "magnetic ground state among collinear orders", "method": {"name": "r²SCAN", "program": "dft", "known_error": "On insulators without a U in our tests, it told rightly whether a magnet has a net moment or is an antiferromagnet in 124 of 135, missed measured ordered moments by 0.4 μB on average, and gave an order to 9 of 22 that really have none. Its competing phases and elements may have used one too. Put on one zero, their energies agreed within 0.13 meV per atom in nine of ten, but about one magnetic run in fifty ended in another state."}, "notes": ["The moments are spins alone, and a site's is that within a sphere whose radius is about 0.4 of its atom's shortest bond.", "The values with spin–orbit coupling rest on a further run, with no atom moved and the spins started along c. All the others leave it out."], "caution": "Some of these results are doubtful; see the notes after them.", "structure": {"cell": {"a": 3.79, "c": 11.993}, "sites": [["Tl", "1a", 0, 0, 0], ["Sr", "2h", 0.5, 0.5, 0.2075], ["Y", "1d", 0.5, 0.5, 0.5], ["Cu", "2g", 0, 0, 0.3639], ["O", "1c", 0.5, 0.5, 0], ["O", "2g", 0, 0, 0.1735], ["O", "4i", 0, 0.5, 0.3792]], "relaxed_in": "r²SCAN", "starting_structure": "a calculated one from the Materials Project"}, "values": {"magnetic_order": "antiferromagnetic", "kind_of_order_is_decided_in_this_method": true, "net_moment_μB_per_formula_unit": 0.0, "site_moments_μB": {"Cu": [0.49, -0.49]}, "with_spin_orbit": {"sizes_of_spin_moments_μB": {"Cu": 0.49}}, "without_it_on_the_same_k_points": {"sizes_of_spin_moments_μB": {"Cu": 0.49}}, "list_of_orders": [{"order": "the ground state's order (spins opposed in all of the Cu–Cu pairs at 3.27 Å, all at 3.79 Å and all at 8.74 Å)", "energy_meV_per_magnetic_atom": -57}, {"order": "spins opposed in all of the Cu–Cu pairs at 3.27 Å, all at 3.79 Å and none at 8.74 Å", "energy_meV_per_magnetic_atom": -57}, {"order": "spins opposed in none of the Cu–Cu pairs at 3.27 Å, all at 3.79 Å and all at 8.74 Å", "energy_meV_per_magnetic_atom": -48}, {"order": "spins opposed in none of the Cu–Cu pairs at 3.27 Å, all at 3.79 Å and none at 8.74 Å", "energy_meV_per_magnetic_atom": -48}, {"order": "no moments", "energy_meV_per_magnetic_atom": 0}]}, "ground_state": {"method": "r²SCAN", "program": "dft", "energy_above_hull_meV_per_atom": 0}, "notes_on_the_results": {"notes": ["By their coarse meshes of k-points, the list's energies can be several meV off.", "Spins are opposed in all of the Cu–Cu pairs at 3.26 Å and in all at 3.79 Å. The spins form (112) layers 1.1 to 1.3 Å apart, two up and two down. The pairs that O bridges at over 140° are Cu–O–Cu at 3.79 Å (169°), all opposed.", "This is the lowest state found from 15 collinear starts. The list's distances and energies, per Cu, are from rougher runs with fewer k-points, on the structure relaxed from parallel spins. With the two compared states relaxed and with the full k-points, this state lies 60 meV per Cu below the state without moments. In the list, the states at −48 and 0 are metals.", "Without a U, the gap in r²SCAN of a compound with moments on an open d shell can be several times too narrow."]}}